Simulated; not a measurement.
{"formula": "Sr6Bi2AsSe", "space_group": "P2_1/c", "property": "magnetic ground state among collinear orders", "method": {"name": "r²SCAN+rVV10", "program": "dft", "known_error": "On metals with no moment on V to Ni or in an f shell in our tests, it told rightly whether a magnet has a net moment or is an antiferromagnet in 4 of 7, gave moments to 7 of 18 that have no magnetic order, and made weak magnets' moments several times too large. Its competing phases and elements may have used any of our builds. Put on one zero, their energies agreed within 0.13 meV per atom in nine of ten, but about one magnetic run in fifty ended in another state."}, "notes": ["The moments are spins alone, and a site's is that within a sphere whose radius is about 0.4 of its atom's shortest bond.", "A label such as Sr1 counts that element's sites, in the structure's order.", "The values with spin–orbit coupling rest on a further run, with no atom moved and the spins started along c. All the others leave it out.", "The polarisation is averaged over about 0.1 eV."], "caution": "Some of these results are doubtful; see the notes after them.", "values": {"magnetic_order": "ferromagnetic", "kind_of_order_is_decided_in_this_method": false, "net_moment_μB_per_formula_unit": 0.97, "magnetisation_T": 0.03, "site_moments_μB": {"Sr1": 0.03}, "spin_polarisation_at_fermi_level_percent": 91, "with_spin_orbit": {"net_spin_moment_μB_per_formula_unit": 0.97}, "without_it_on_the_same_k_points": {"net_spin_moment_μB_per_formula_unit": 0.97}, "list_of_orders": [{"order": "parallel spins", "energy_meV_per_magnetic_atom": 0}, {"order": "no moments", "energy_meV_per_magnetic_atom": 16.5}]}, "structure": {"cell": {"a": 7.69, "b": 8.703, "c": 13.577, "beta": 124.27}, "sites": [["Sr", "4e", 0.1149, 0.0493, 0.248], ["Sr", "4e", 0.2377, 0.6935, 0.063], ["Sr", "4e", 0.3852, 0.1848, 0.0639], ["Bi", "4e", 0.2899, 0.0957, 0.7479], ["As", "2a", 0, 0, 0], ["Se", "2d", 0.5, 0, 0.5]], "relaxed_in": "r²SCAN+rVV10", "starting_structure": "a calculated one from the Alexandria database"}, "ground_state": {"method": "r²SCAN+rVV10", "program": "dft", "energy_above_hull_meV_per_atom": 104}, "notes_on_the_results": {"notes": ["By their coarse meshes of k-points, the list's energies can be several meV off.", "The magnetic order is undecided, since a rougher run with opposed spins, which are slight within the atomic spheres, ended near or below parallel spins and wasn't followed up. The values are for the lowest of the other states. DFT often gives a metal weak moments that the real one lacks, so this one's may not be real.", "No state is clearly lower than this one, of those found from nine collinear starts. The list's distances and energies, per Sr, are from rougher runs with fewer k-points, on the structure relaxed from parallel spins. With the two compared states relaxed and with the full k-points, the best other state lies 16.3 meV per Sr higher. Most of the moment lies outside the spheres of the atoms that count as magnetic, so these energies aren't couplings between those atoms' spins. One rougher run, whose opposed spins are slight within the atomic spheres, ended 3.7 meV per Sr above parallel spins, and isn't counted among the other states. So parallel spins may lead by less or not at all."]}}